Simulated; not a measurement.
{"property": "binding energies and charge levels of a defect pair", "host": "4H-SiC", "formula": "SiC", "space_group": "P6_3mc", "defect": "vanadium (V, which isn't a vacancy) on a site of Si next to a vacancy of C", "symbol": "V_Si–v_C", "method": "The defects' values and the gaps are calculated by DFT, and not measured. The main ones are the hybrid HSE06's, with r²SCAN's beside them where those were obtained. The program is the DFT code, a plane-wave PAW code, at 420 eV, with one mean-value k-point in each supercell. In every functional the cell is held at r²SCAN's lattice, and the host's sites and the distances between them are r²SCAN's. At each charge r²SCAN relaxed many starts in the small cell (sites, bonds made or broken, spins and random moves), and the best of those in the main cell. HSE06 then relaxed the best few at the charges that might be stable, with further starts where a carrier might settle on one atom. In the main cell the lowest states' energies add r²SCAN's change from that k-point to a 2×2×2 mesh. Charged cells have Kumagai and Oba's correction (Phys. Rev. B 89, 195205), by our own code, with the static permittivity. Band edges are the perfect crystal's in the same functional, a hybrid's from a coarse mesh plus r²SCAN's change to a fine one, and they aren't shifted to the measured gap. As a check of the size, r²SCAN's lowest structures were relaxed again in the large cell. There is no spin–orbit coupling, dispersion term or vibrational energy. Each run's spin is collinear and fixed. Open shells with no net spin were tried only on dangling bonds in a covalent crystal, or where some moments had turned over by themselves. Holes on separate anions were mostly tried only with parallel spins, so their net spin is undecided.", "known_error": "Against 60 measured levels of pairs, most of them in Si and none a deep one in an oxide, this method's HSE06 missed by 0.09 eV on average and by at most 0.42, so close levels or spins may be in the wrong order, and 14 of the 60 came out metastable or at or beyond a band's edge. Against 18 measured binding energies HSE06 missed by 0.21 eV on average and by at most 0.74, nearly always binding too strongly. Other functionals' values weren't checked against measurements. Levels in wide-gap oxides and nitrides are probably less sure, since they move with the share of exact exchange. The large cell moved about 95% of r²SCAN's levels and bindings by 0.09 eV or less, though it tends to move a layered host's further. Searching 61 defects again, with three times the random moves, found a lower state in HSE06 for 5 of them, by 0.2 to 0.5 eV, and at 7 of 183 stable charges.", "definitions": "The two parts are nearest neighbours of their kinds of site, and an interstitial lies beside its partner or on an atom beside it. A binding energy is the separate parts' energy less the pair's, so it's positive where they attract. At a fixed charge the parts share it in the cheapest way that their counted states allow, which may leave a hole (h⁺) or an electron (e⁻) to the crystal. At a given Fermi level each has its own stable charge, and electrons come and go at that level. A neutral defect is the lowest of its neutral state and its charged ones with their carriers given to the crystal, at the band's edge or self-trapped. Each charge has the lowest sites, shape and spin that were found for it, so a level may join states on unlike sites. Levels are thermodynamic. Stable charges, structures and unlabelled values are HSE06's. A level at or just beyond an edge is of a localised state, and may lie inside the real gap, above all where HSE06's is too narrow. Another functional's values are for the same charges, from its own valence band, and may lie outside its own gap. They're left out where no such state was obtained in it, or its lowest isn't counted. A state isn't counted if a carrier has over 30% of its weight spread on the far half of the atoms, so shallow, hydrogen-like levels are missing, and such a donor or acceptor shows as charged across the gap. Nor is one in which the host breaks down at an extreme charge, by joining its anions with more holes than the parts bring or by further atoms leaving their sites, though most that have a milder charge's shape do count, as do most pairs with v_O at +2. Such states weren't searched in full. A state's energy is its cell's less the perfect cell's, with its electrons exchanged at the valence band's top and no reservoir for its atoms. Its nearest atoms are in Å from its middle. An atom's moment is the spin in its share of the cell, which can be a neighbour's dangling bond's. A small v is a vacancy.", "notes_with_values_in_HSE06_unless_they_name_another_method": ["Some of these results are doubtful; see the notes after them."], "band_gap_eV": {"HSE06": 3.14, "r2SCAN": 2.6}, "binding_energies": {"at_fixed_charge": [{"reaction": "V_Si(0) + v_C(+2) → V_Si–v_C(+2)", "binding_eV": {"HSE06": 0.65, "r2SCAN": 0.76, "r2SCAN_in_the_large_cell": 0.76}}, {"reaction": "V_Si(0) + v_C(+1) → V_Si–v_C(+1)", "binding_eV": {"HSE06": 2.0, "r2SCAN": 1.98, "r2SCAN_in_the_large_cell": 1.96}}, {"reaction": "V_Si(0) + v_C(0) → V_Si–v_C(0)", "binding_eV": {"HSE06": 2.28, "r2SCAN": 2.39, "r2SCAN_in_the_large_cell": 2.34}}, {"reaction": "V_Si(-1) + v_C(0) → V_Si–v_C(-1)", "binding_eV": {"HSE06": 2.57, "r2SCAN": 2.9, "r2SCAN_in_the_large_cell": 2.85}}, {"reaction": "V_Si(-1) + v_C(-1) → V_Si–v_C(-2)", "binding_eV": {"HSE06": 2.75, "r2SCAN": 2.79, "r2SCAN_in_the_large_cell": 2.78}}], "by_fermi_level_in_HSE06": [{"fermi_level": "the valence band's top", "reaction": "V_Si(+1) + v_C(+2) + e⁻ → V_Si–v_C(+2)", "binding_eV": {"HSE06": -0.42}}, {"fermi_level": "mid-gap", "reaction": "V_Si(0) + v_C(+2) + 2 e⁻ → V_Si–v_C(0)", "binding_eV": {"HSE06": 2.01}}, {"fermi_level": "the conduction band's bottom", "reaction": "V_Si(-1) + v_C(-2) → V_Si–v_C(-2) + e⁻", "binding_eV": {"HSE06": 2.34}}], "between_neutral_defects_in_HSE06": {"binding_eV": {"HSE06": 2.28}, "with_their_carriers_in_the_crystal": []}, "further_apart_in_r2SCAN": {"charge": 1, "about": "Some pairings beyond nearest neighbours, on the nearest pair's kinds of site, each relaxed once at its spin, with no search. A negative energy means that it's bound more strongly.", "pairings": [{"sites_apart_Å": 3.61, "energy_above_the_nearest_pair_eV": {"r2SCAN": 1.88}}, {"sites_apart_Å": 3.62, "energy_above_the_nearest_pair_eV": {"r2SCAN": 1.83}}]}}, "stable_charges_in_HSE06": [2, 1, 0, -1, -2], "charge_transition_levels": [{"transition": "(+2/+1)", "above_valence_band_eV": {"HSE06": 0.31, "r2SCAN": -0.01, "r2SCAN_in_the_large_cell": 0.01}, "below_conduction_band_in_HSE06_eV": 2.83}, {"transition": "(+1/0)", "above_valence_band_eV": {"HSE06": 1.47, "r2SCAN": 1.04, "r2SCAN_in_the_large_cell": 1.04}, "below_conduction_band_in_HSE06_eV": 1.67}, {"transition": "(0/-1)", "above_valence_band_eV": {"HSE06": 1.68, "r2SCAN": 1.25, "r2SCAN_in_the_large_cell": 1.25}, "below_conduction_band_in_HSE06_eV": 1.46}, {"transition": "(-1/-2)", "above_valence_band_eV": {"HSE06": 2.54, "r2SCAN": 2.34, "r2SCAN_in_the_large_cell": 2.34}, "below_conduction_band_in_HSE06_eV": 0.6}], "parts_alone": {"V_Si": {"stable_charges_in_HSE06": [1, 0, -1], "charge_transition_levels": [{"transition": "(+1/0)", "above_valence_band_eV": {"HSE06": 1.08, "r2SCAN": 0.99, "r2SCAN_in_the_large_cell": 0.99}, "below_conduction_band_in_HSE06_eV": 2.06}, {"transition": "(0/-1)", "above_valence_band_eV": {"HSE06": 1.96, "r2SCAN": 1.76, "r2SCAN_in_the_large_cell": 1.76}, "below_conduction_band_in_HSE06_eV": 1.18}]}, "v_C": {"stable_charges_in_HSE06": [2, 1, 0, -1, -2], "charge_transition_levels": [{"transition": "(+2/+1)", "above_valence_band_eV": {"HSE06": 1.66, "r2SCAN": 1.21, "r2SCAN_in_the_large_cell": 1.21}, "below_conduction_band_in_HSE06_eV": 1.48}, {"transition": "(+1/0)", "above_valence_band_eV": {"HSE06": 1.75, "r2SCAN": 1.45, "r2SCAN_in_the_large_cell": 1.42}, "below_conduction_band_in_HSE06_eV": 1.39}, {"transition": "(0/-1)", "above_valence_band_eV": {"HSE06": 2.72, "r2SCAN": 2.23, "r2SCAN_in_the_large_cell": 2.26}, "below_conduction_band_in_HSE06_eV": 0.42}, {"transition": "(-1/-2)", "above_valence_band_eV": {"HSE06": 2.74, "r2SCAN": 2.35, "r2SCAN_in_the_large_cell": 2.34}, "below_conduction_band_in_HSE06_eV": 0.4}]}}, "states": [{"method": "HSE06, with r²SCAN's change to the finer mesh in its energy", "charge": 3, "stable_for_fermi_levels_eV": null, "net_spin_μB": 0, "structure": "One V lies on a 4-fold site of Si, with 3 C at 1.89 to 1.92 Å. A 4-fold site of C is empty, 1.76 Å from the V.", "energy_eV": {"HSE06": -2020.596}, "of_which_Kumagai_Oba_correction_eV": 1.433}, {"method": "HSE06, with r²SCAN's change to the finer mesh in its energy", "charge": 2, "stable_for_fermi_levels_eV": [0.0, 0.31], "net_spin_μB": 1, "structure": "One V lies on a 4-fold site of Si, with 3 C at 1.92 to 2.06 Å. A 4-fold site of C is empty, 1.73 Å from the V. Its largest moments, in μB, are 1.04 on V.", "energy_eV": {"HSE06": -2020.982}, "of_which_Kumagai_Oba_correction_eV": 0.641, "nearest_atoms": ["V -0.73 -0.42 0.19", "C -2.39 0.45 -0.19", "C -0.81 -2.30 -0.20", "Si 0.76 0.44 -2.19", "Si 2.37 -0.51 0.46", "Si 0.74 2.31 0.47", "C -0.81 -0.46 2.25"], "next_state_found": {"method": "HSE06, with r²SCAN's change to the finer mesh in its energy", "higher_by_eV": {"HSE06": 0.17}, "net_spin_μB": 1, "structure": "One V lies on a 4-fold site of Si, with 3 C at 1.94 to 1.97 Å. A 4-fold site of C is empty, 1.74 Å from the V. Its largest moments, in μB, are 1.03 on V."}}, {"method": "HSE06, with r²SCAN's change to the finer mesh in its energy", "charge": 1, "stable_for_fermi_levels_eV": [0.31, 1.47], "net_spin_μB": 2, "structure": "One V lies on a 4-fold site of Si, with 3 C at 2.01 to 2.02 Å. A 4-fold site of C is empty, 1.64 Å from the V. Its largest moments, in μB, are 1.73 on V.", "energy_eV": {"HSE06": -2020.668}, "of_which_Kumagai_Oba_correction_eV": 0.16, "nearest_atoms": ["V 0.00 0.00 -0.82", "Si 1.61 0.93 1.47", "Si 0.00 -1.86 1.47", "Si -1.61 0.93 1.47", "C -1.57 0.91 -1.69", "C 0.00 -1.81 -1.69", "C 1.57 0.91 -1.69"], "next_state_found": {"method": "HSE06, with r²SCAN's change to the finer mesh in its energy", "higher_by_eV": {"HSE06": 0.09}, "net_spin_μB": 2, "structure": "One V lies on a 4-fold site of Si, with 3 C at 2.01 to 2.06 Å. A 4-fold site of C is empty, 1.67 Å from the V. Its largest moments, in μB, are 1.81 on V."}}, {"method": "HSE06, with r²SCAN's change to the finer mesh in its energy", "charge": 0, "stable_for_fermi_levels_eV": [1.47, 1.68], "net_spin_μB": 1, "structure": "One V lies 0.37 Å from a 4-fold site of Si, with 3 C at 2.04 to 2.05 Å. A 4-fold site of C is empty, 1.52 Å from the V. Its largest moments, in μB, are 1.27 on V and -0.18 on Si.", "energy_eV": {"HSE06": -2019.2}, "of_which_Kumagai_Oba_correction_eV": 0, "nearest_atoms": ["V 0.01 0.01 -0.76", "Si 1.56 0.89 1.29", "Si -0.07 -1.80 1.37", "Si -1.59 0.84 1.36", "C 1.57 0.91 -1.72", "C -0.01 -1.80 -1.72", "C -1.57 0.89 -1.72"], "next_state_found": {"method": "HSE06, with r²SCAN's change to the finer mesh in its energy", "higher_by_eV": {"HSE06": 0.05}, "net_spin_μB": 3, "structure": "One V lies 0.41 Å from a 4-fold site of Si, with 3 C at 2.05 to 2.18 Å. A 4-fold site of C is empty, 1.53 Å from the V. Its largest moments, in μB, are 2.06 on V, 0.20 on Si and 0.18 on Si."}}, {"method": "HSE06, with r²SCAN's change to the finer mesh in its energy", "charge": -1, "stable_for_fermi_levels_eV": [1.68, 2.54], "net_spin_μB": 0, "structure": "One V lies 0.49 Å from a 4-fold site of Si, with 3 C at 2.09 Å and 3 Si at 2.58 to 2.59 Å. A 4-fold site of C is empty, 1.40 Å from the V. Its largest moments, in μB, are 0.28 on V.", "energy_eV": {"HSE06": -2017.519}, "of_which_Kumagai_Oba_correction_eV": 0.165, "nearest_atoms": ["V 0.00 0.00 -0.70", "Si 0.00 1.75 1.21", "Si 1.52 -0.87 1.20", "Si -1.52 -0.88 1.21", "C 0.00 1.80 -1.75", "C 1.56 -0.90 -1.75", "C -1.56 -0.90 -1.75"], "next_state_found": {"method": "HSE06, with r²SCAN's change to the finer mesh in its energy", "higher_by_eV": {"HSE06": 0.22}, "net_spin_μB": 2, "structure": "One V lies 0.52 Å from a 4-fold site of Si, with 3 C at 2.08 to 2.24 Å and 1 Si at 2.56 Å. A 4-fold site of C is empty, 1.43 Å from the V. Its largest moments, in μB, are 1.65 on V, 0.11 on Si and -0.10 on Si."}}, {"method": "HSE06, with r²SCAN's change to the finer mesh in its energy", "charge": -2, "stable_for_fermi_levels_eV": [2.54, 3.14], "net_spin_μB": 1, "structure": "One V lies 0.55 Å from a 4-fold site of Si, with 3 C at 2.12 to 2.26 Å and 3 Si at 2.49 to 2.59 Å. A 4-fold site of C is empty, 1.38 Å from the V. Its largest moments, in μB, are 1.18 on V.", "energy_eV": {"HSE06": -2014.983}, "of_which_Kumagai_Oba_correction_eV": 0.653, "nearest_atoms": ["V 0.00 0.67 0.14", "Si -1.49 -1.41 0.50", "Si 1.49 -1.41 0.50", "Si 0.00 -0.64 -1.98", "C 1.63 1.98 -0.19", "C -1.63 2.00 -0.19", "C 0.00 1.04 2.37"], "next_state_found": {"method": "HSE06, with r²SCAN's change to the finer mesh in its energy", "higher_by_eV": {"HSE06": 0.16}, "net_spin_μB": 1, "structure": "One V lies 0.55 Å from a 4-fold site of Si, with 3 C at 2.12 to 2.16 Å and 3 Si at 2.53 Å. A 4-fold site of C is empty, 1.35 Å from the V. Its largest moments, in μB, are 1.04 on V."}}, {"method": "HSE06, with r²SCAN's change to the finer mesh in its energy", "charge": -3, "stable_for_fermi_levels_eV": null, "net_spin_μB": 2, "structure": "One V lies 0.58 Å from a 4-fold site of Si, with 3 C at 2.21 to 2.24 Å and 3 Si at 2.49 to 2.51 Å. A 4-fold site of C is empty, 1.31 Å from the V. Its largest moments, in μB, are 1.85 on V.", "energy_eV": {"HSE06": -2011.661}, "of_which_Kumagai_Oba_correction_eV": 1.477}], "search": {"charges_tried": [-5, -4, -3, -2, -1, 0, 1, 2, 3, 4, 5], "r2SCAN_relaxations_in_the_small_cell": 636, "r2SCAN_relaxations_in_the_main_cell": 147, "HSE06_relaxations": 37}, "host_crystal": {"lattice": "relaxed in r²SCAN", "primitive_cell_Å": ["3.0775 0.0000 0.0000", "-1.5388 2.6652 0.0000", "0.0000 0.0000 10.0765"], "atoms_Å": ["Si 0.0000 0.0000 10.0762", "Si 0.0000 0.0000 5.0380", "Si 0.0000 1.7768 2.5194", "Si 1.5388 0.8884 7.5577", "C 0.0000 0.0000 1.8885", "C 0.0000 0.0000 6.9268", "C 0.0000 1.7768 4.4143", "C 1.5388 0.8884 9.4526"], "static_permittivity_in_r2SCAN_xx_yy_zz": [9.7, 9.7, 10.4], "supercells": {"small": {"atoms": 96, "nearest_image_Å": 10.7}, "main": {"atoms": 160, "nearest_image_Å": 12.3, "matrix": [[0, 4, 0], [2, -1, -1], [-5, -2, 0]], "k_point": [0.188, 0.145, 0.25]}, "large": {"atoms": 320, "nearest_image_Å": 15.9}}}, "notes_on_the_results": {"notes_with_values_in_HSE06_unless_they_name_another_method": ["V_Si–v_C(0) has another spin within 0.1 eV, so its spin is undecided."]}, "run_times": ["search of many r²SCAN relaxations, four at a time, in the small cell, 16 runs (95 to 96 atoms): 585 to 2,186 s each on 16 vCPUs (AMD EPYC, Intel Xeon).", "r²SCAN relaxation, in the main cell, 150 runs: 28 to 255 s each on 8 vCPUs (AMD EPYC, Intel Xeon).", "HSE06 band edges, in the primitive cell (8 atoms): 8 s on 32 vCPUs (AMD EPYC).", "r²SCAN band edges, in the primitive cell, 2 runs (8 atoms): 6 to 10 s each on 32 vCPUs (AMD EPYC).", "HSE06 relaxation, in the main cell, 38 runs: 5 to 18 s each on one H100.", "r²SCAN single point, in the main cell on 2×2×2 k-points, 51 runs: 31 to 254 s each on 16 vCPUs (AMD EPYC, Intel Xeon).", "r²SCAN single point, in the main cell, 18 runs: 21 to 68 s each on 8 vCPUs (AMD EPYC, Intel Xeon).", "r²SCAN relaxation, in the large cell: 31 s on 32 vCPUs (AMD EPYC).", "r²SCAN relaxation, in the large cell, 6 runs: 4 to 7 s each on one H100."]}